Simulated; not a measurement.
{"formula": "Sb2Te3", "space_group": "C2/m", "property": "refractive index and optical absorption", "method": {"name": "r²SCAN with spin–orbit coupling, by independent particles, with the shift that would give HSE06's gap without the coupling, and without excitons, local fields or phonons", "program": "dft", "known_error": "In our tests it missed 15 measured gaps of compounds of Tl, Pb or Bi by 0.4 eV on average, mostly too low, and eight refractive indices were 4% too high."}, "notes": ["Each transition is smeared by 0.1 eV, which limits how well an onset is placed.", "Local fields would lower the index and the absorption most for light polarised perpendicular to its chains.", "The remaining notes are on the crystal's structure and ground state.", "The ground state's two gaps alone don't show whether spin–orbit coupling has inverted the bands.", "Without spin–orbit coupling, a narrow gap in r²SCAN+rVV10 of a compound of Sb, Te, Hg or Tl can be too wide as well as too narrow.", "With spin–orbit coupling a gap in r²SCAN+rVV10 is usually too narrow, unless the bands are inverted, so it needn't be nearer the real one than the gap without."], "values": {"refractive_index_at_long_wavelengths": 5.46, "electronic_permittivity": 29.8, "refractive_index_at_589_nm": 4.7, "refractive_index_at_589_nm_by_polarisation": {"along b": 4.7, "at 28° from a": 3.27, "at 33° from c": 5.96}, "birefringence_at_long_wavelengths": 1.662, "birefringence_at_589_nm": 2.69, "abbe_number": null, "onset_of_direct_absorption_at_1_per_μm_eV": 0.5, "onset_above_band_gap_eV": 0.09, "onset_of_direct_absorption_at_10_per_μm_eV": 1.03, "direct_absorption_at_589_nm_per_μm": 78, "efficiency_of_an_ideal_solar_cell_0.5_μm_thick_by_direct_absorption_percent": 9.7}, "measured": ["Measured on Sb2Te3 (R-3m): electronic permittivity 50 (in the basal plane).", "Measured on Sb2Te3 (R-3m): electronic permittivity 51 (in the basal plane).", "Measured on Sb2Te3 (trigonal, R-3m): refractive index 9."], "structure": {"cell": {"a": 15.461, "b": 4.247, "c": 10.174, "beta": 95.43}, "sites": [["Sb", "4i", 0.0184, 0, 0.2856], ["Sb", "4i", 0.2352, 0, 0.6836], ["Te", "4i", 0.1697, 0, 0.1455], ["Te", "4i", 0.3638, 0, 0.5035], ["Te", "4i", 0.427, 0, 0.138]], "relaxed_in": "r²SCAN+rVV10", "starting_structure": "a calculated one from the Materials Project"}, "ground_state": {"method": "r²SCAN+rVV10", "program": "dft", "energy_above_hull_meV_per_atom": 41, "magnetic_order": "none"}, "notes_on_the_results": {"notes": ["Every transition is moved up by 0.18 eV, which without the coupling would make the least direct gap 0.61 eV, as in HSE06. The coupling narrows r²SCAN's least direct gap by 0.12 eV, to 0.31 eV, which the shift makes 0.50 eV. It narrows r²SCAN's band gap by 0.11 eV, and the same change turns the 0.52 eV in HSE06 into 0.40 eV.", "Some polarisation reaches 1 per μm at 0.50 eV, and at 0.78 eV all of them do, a spread of 0.28 eV.", "Up to 7 eV, the mean ε₂, smoothed, has peaks of 9.7 at 0.6 eV and 38 at 1.9 eV.", "Light of 589 nm lies above the direct gap, so the index there is the real part of a complex one, which we haven't tested and which can change fast with the wavelength. The mean index doesn't rise from 656 nm to 486, where it is 5.56 and 3.73, so it has no Abbe number.", "Sunlight (AM1.5G) offers 66.9 mA/cm² above the band gap of 0.40 eV, of which a film 500 nm thick on a mirror, with no reflection at its front, absorbs 66.6. With only the radiative loss of a perfect absorber with that gap, a film's efficiency would be 9.7%.", "Without the coupling, by the same functional and shift, absorption would reach 1 per μm at 0.61 eV, which is 0.09 eV above its band gap of 0.52 eV; the spread between polarisations would be 0.39 eV; at 589 nm the absorption would be 87 per μm and the index 4.94; a film's efficiency would be 14.1%.", "The onsets share the error of HSE06's gap. In our tests on 27 semiconductors to which it gave under 1 eV, HSE06 missed the measured gap by 0.2 eV on average.", "The remaining notes are on the crystal's structure and ground state.", "The crystal lies 41 meV per atom above another structure of this formula, a measured one (COD 9007590) in space group R-3m, whose strongest bonds, judged by their lengths, form layers."]}, "run_times": {"this_property": ["r²SCAN single point, 2 runs (10 atoms): 8 s (36 k-points) and 12 s (120 k-points) on 4 vCPUs (AMD EPYC).", "r²SCAN single point with band energies, 4 runs (10 atoms, 81 k-points): from 8 s (bands at 68 k-points) to 12 s (bands at 132 k-points) on 16 vCPUs (AMD EPYC), summing to 41 s.", "r²SCAN single point with band energies, 2 runs (10 atoms, 81 k-points): 13 s (bands at 10 k-points) and 16 s (bands at 30 k-points) on 4 vCPUs (AMD EPYC).", "HSE06 single point with band energies (10 atoms, 60 k-points, bands at 10 k-points): 5.0 min on 16 vCPUs (AMD EPYC).", "r²SCAN+SOC single point with band energies (10 atoms, 60 k-points, with a search for the band edges): 11 min on 16 vCPUs (AMD EPYC).", "r²SCAN+SOC ground state and band symmetries (10 atoms, 144 k-points): 1.9 min on 16 vCPUs (AMD EPYC).", "r²SCAN+SOC single point with independent-particle optics (10 atoms, 36 k-points, 288-point k-mesh for the optics, 116 empty bands): 9.0 min on 16 vCPUs (AMD EPYC).", "r²SCAN single point with independent-particle optics (10 atoms, 36 k-points, 288-point k-mesh for the optics, 58 empty bands): 38 s on 16 vCPUs (AMD EPYC).", "r²SCAN single point with independent-particle optics (10 atoms, 108 k-points, 58 empty bands): 11 min on 4 vCPUs (AMD EPYC).", "Together these used 8.4 vCPU-hours."]}}